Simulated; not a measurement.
{"material": "amorphous W₇₆Al₂₄", "nominal_atomic_percent": {"Al": 24.0, "W": 76.0}, "how_its_cells_were_made": "The learned potential PET-MAD-S 1.6 cooled 6 melts of about 100 atoms (starting temperature 3200 to 3600 K) at 35 to 340 K/ps, with its pressure corrected to DFT's, to 45% of their starting temperature, and then to 300 K in a few ps. VASP, in r²SCAN at one k-point, without spin, then relaxed each glass's atoms and volume at 0 K. So fast a quench leaves more disorder than a real glass has, and the composition may really crystallise or unmix.", "cell": "Number 3 of 6. One cell's values scatter about the glass's.", "atoms_in_the_cell": {"Al": 24, "W": 76}, "structure": {"method": "A learned potential's quench, relaxed in r²SCAN by VASP.", "cubic_cell_side_angstrom": 11.702, "positions_angstrom": {"Al": [[9.95, 5.03, 3.46], [1.7, 3.58, 9.53], [0.29, 0.57, 6.02], [6.74, 9.2, 1.84], [7.56, 5.75, 4.67], [3.58, 6.21, 3.39], [7.08, 8.34, 4.81], [8.99, 3.12, 9.57], [3.29, 1.04, 1.55], [4.31, 0.02, 3.84], [11.17, 6.86, 1.65], [2.26, 8.41, 2.71], [3.63, 2.7, 5.04], [7.35, 11.23, 6.38], [5.45, 2.59, 0.87], [1.24, 2.96, 6.93], [5.28, 1.19, 8.01], [3.1, 5.62, 10.51], [9.95, 9.6, 9.0], [4.91, 6.92, 5.57], [8.66, 11.54, 2.26], [9.21, 0.49, 9.89], [8.39, 10.13, 11.41], [6.71, 10.97, 3.86]], "W": [[7.18, 6.62, 7.33], [11.25, 2.98, 11.27], [6.09, 6.79, 2.79], [2.71, 1.22, 8.85], [9.74, 11.56, 7.26], [10.01, 7.83, 11.14], [11.56, 10.4, 10.77], [5.42, 4.05, 3.54], [1.14, 10.86, 8.15], [11.33, 5.01, 6.05], [7.72, 1.91, 7.42], [4.8, 5.13, 1.0], [4.09, 10.54, 8.69], [2.7, 3.26, 0.21], [9.83, 7.17, 5.27], [5.62, 8.52, 7.96], [8.35, 2.1, 0.46], [6.24, 11.69, 0.9], [9.22, 9.87, 4.61], [8.75, 4.63, 7.05], [0.8, 1.84, 1.82], [2.48, 5.03, 5.61], [1.4, 0.99, 11.07], [11.19, 11.58, 3.43], [5.71, 6.48, 10.1], [4.1, 10.27, 1.56], [6.96, 10.85, 9.08], [5.64, 9.43, 10.9], [7.28, 7.05, 0.36], [4.64, 8.87, 3.71], [1.91, 1.08, 3.99], [8.77, 7.32, 2.66], [8.72, 5.77, 9.64], [4.51, 0.61, 10.78], [6.57, 4.14, 8.58], [10.28, 2.52, 6.82], [2.67, 10.28, 10.97], [1.09, 8.37, 0.26], [11.57, 1.49, 8.97], [9.03, 0.86, 4.76], [11.26, 9.53, 6.47], [2.11, 6.07, 1.2], [1.96, 10.14, 4.88], [0.32, 5.93, 10.75], [10.56, 0.45, 0.6], [9.53, 4.99, 0.5], [0.68, 8.36, 9.17], [10.18, 9.45, 1.55], [7.82, 8.2, 9.56], [2.77, 8.86, 7.15], [5.97, 1.52, 5.43], [8.27, 3.28, 4.75], [7.56, 4.49, 2.11], [1.18, 10.77, 1.63], [3.74, 3.48, 7.54], [5.88, 4.13, 6.12], [11.56, 8.73, 3.65], [4.55, 3.48, 10.06], [6.78, 1.77, 10.14], [3.32, 8.03, 9.64], [4.25, 7.74, 0.78], [0.94, 7.43, 5.91], [2.67, 3.72, 2.84], [4.3, 6.02, 7.97], [1.54, 5.92, 8.06], [11.66, 2.93, 4.36], [7.05, 4.33, 11.19], [0.83, 5.93, 3.73], [10.34, 7.07, 7.98], [11.07, 4.37, 8.71], [3.21, 0.34, 6.34], [7.01, 1.8, 2.93], [5.01, 10.15, 5.97], [0.21, 4.35, 1.71], [8.43, 9.0, 7.03], [9.86, 2.49, 2.47]]}}, "density": {"method": "The volume that VASP's r²SCAN gave after the learned potential's quench.", "known_error": "Against 31 measured amorphous metals it was 3% high on average, and its root-mean-square error in a change was 9%.", "g_per_cm3": 15.2}, "resistivity": {"method": "Calculated by the Kubo–Greenwood formula, in r²SCAN without spin, by our plane-wave PAW DFT code, at 500 eV on a shifted 3×3×3 mesh. The formula's delta function is broadened to a half-width of 0.1 eV at 1/e of its height. The conductivity is averaged over the axes. The structure is VASP's relaxed one, with no thermal motion, so the temperature enters only by the Fermi function. Spin–orbit coupling, localisation beyond the cell, and a real sample's impurities, voids and surfaces are left out.", "known_error": "It narrowly missed our bar on 93 measured amorphous metals with under 40% of Mn, Fe and Co. It was about 10% low on average, and the root-mean-square error of the logarithm was 26% (32% among films), against 53% for one constant. By a split made afterwards, the 71 that are based on transition metals give 21% against 28%, with 83% of clearly different pairs in the right order, where our bar is 85%. All ten that measure over 300 µΩ cm came out at 0.4 to 0.7 of that. Only one of the 93 held nitrogen, and none was a boride or phosphide of an early transition metal.", "cautions": ["Some of these results are doubtful; see the notes after them."], "at_300_k_microohm_cm": 167.0, "at_other_broadenings_microohm_cm": {"0.05 eV": 170.0, "0.2 eV": 165.0, "0.4 eV": 158.0}, "notes_on_the_results": {"cautions": ["In this cell, Bragg reflections are stronger than in most of our glasses, and such partial order can lower the resistivity.", "Among the checked alloys that were calculated at 100 to 200 µΩ cm, one constant did as well as this method (22%), so a small difference from another such alloy may not be real."]}}, "density_of_states": {"method": "Our sums over the same levels, in r²SCAN without spin, by our plane-wave PAW DFT code, each broadened by exp(−x²/s²) with s = 0.15 eV, and counting both spins.", "known_error": "It wasn't checked against measurements. A measured Sommerfeld coefficient is larger than the bare one, by the electrons' coupling to vibrations and spins.", "at_the_fermi_level_per_ev_and_atom": 0.56}, "run_times": ["r²SCAN ground state and Kubo–Greenwood sums in our DFT code (100 atoms): 219 s on 16 vCPUs (AMD EPYC)."]}